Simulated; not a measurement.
{"series": "Ions by the loss of Cl from GeH₃₋ₙClₙ, in the gas", "what_changes": "the number of H ligands that Cl replaces, n", "about": "These values are gathered from the members' own records, and the series may have further members that aren't given here. A pair of members is compared in the methods that have both. The methods disagree on it if two put it in opposite orders, each by more than any stated margin, and it's otherwise too close to tell if one is within that margin. Signs are counted likewise. A percentage is null where the mean size is within the margin. Agreement between methods doesn't show that they're right.", "quantities": [{"quantity": "the threshold at 0 K of dissociative attachment, with the electron on what is lost, in eV", "methods_and_checks": ["A threshold is the least energy that an electron has to bring for the parts at rest, with no barrier or resonance calculated, and a negative one means that the step gives out energy. Single points in PySCF, in a triple-zeta basis with diffuse functions (quadruple zeta for CCSD(T)), on ωB97X-D3(BJ) structures, with a shared spin–orbit shift and, unless the value is vertical, zero-point energy. A member may never have been made. Each ion has the lowest form that any start reached. Other isomers weren't searched for, and may lie lower. Thresholds of attachment aren't checked against measurements."], "members": [{"member": "e⁻ + GeH2Cl → GeH2 + Cl⁻", "ωB97M-V": -0.61, "PBE0-D3(BJ)": -0.38, "r²SCAN-D4": -0.3, "B2GP-PLYP-D3(BJ)": -0.48, "CCSD(T)": -0.56}, {"member": "e⁻ + GeHCl2 → GeHCl + Cl⁻", "ωB97M-V": -1.05, "PBE0-D3(BJ)": -0.83, "r²SCAN-D4": -0.77, "B2GP-PLYP-D3(BJ)": -0.94, "CCSD(T)": -1.0}, {"member": "e⁻ + GeCl3 → GeCl2 + Cl⁻", "ωB97M-V": -1.7, "PBE0-D3(BJ)": -1.49, "r²SCAN-D4": -1.45, "B2GP-PLYP-D3(BJ)": -1.6, "CCSD(T)": -1.64}], "agreement": {"margin": 0.05, "all methods": {"on_each_member's_sign": {"agree": 3, "disagree": 0}, "on_each_pair's_order": {"agree": 3, "disagree": 0}}, "PBE0-D3(BJ) against ωB97M-V": {"on_each_member's_sign": {"agree": 3, "disagree": 0}, "on_each_pair's_order": {"agree": 3, "disagree": 0}, "mean_difference": 0.22, "mean_absolute_difference_as_percent_of_the_mean_size": 19.6, "mean_absolute_difference_in_changes_between_members_as_percent_of_their_mean_size": 1.8}, "r²SCAN-D4 against ωB97M-V": {"on_each_member's_sign": {"agree": 3, "disagree": 0}, "on_each_pair's_order": {"agree": 3, "disagree": 0}, "mean_difference": 0.28, "mean_absolute_difference_as_percent_of_the_mean_size": 25.0, "mean_absolute_difference_in_changes_between_members_as_percent_of_their_mean_size": 5.5}, "B2GP-PLYP-D3(BJ) against ωB97M-V": {"on_each_member's_sign": {"agree": 3, "disagree": 0}, "on_each_pair's_order": {"agree": 3, "disagree": 0}, "mean_difference": 0.113, "mean_absolute_difference_as_percent_of_the_mean_size": 10.1, "mean_absolute_difference_in_changes_between_members_as_percent_of_their_mean_size": 2.8}, "CCSD(T) against ωB97M-V": {"on_each_member's_sign": {"agree": 3, "disagree": 0}, "on_each_pair's_order": {"agree": 3, "disagree": 0}, "mean_difference": 0.0533, "mean_absolute_difference_as_percent_of_the_mean_size": 4.8, "mean_absolute_difference_in_changes_between_members_as_percent_of_their_mean_size": 0.9}}}, {"quantity": "the threshold at 0 K of dissociative ionisation, in eV", "methods_and_checks": ["A threshold is the least energy that an electron has to bring for the parts at rest, with no barrier or resonance calculated, and a negative one means that the step gives out energy. Single points in PySCF, in a triple-zeta basis with diffuse functions (quadruple zeta for CCSD(T)), on ωB97X-D3(BJ) structures, with a shared spin–orbit shift and, unless the value is vertical, zero-point energy. A member may never have been made. Each ion has the lowest form that any start reached. Other isomers weren't searched for, and may lie lower. The check that follows covers only the members that are marked as within it. On 16 measured thresholds of dissociative ionisation (of halomethanes, three hydrides and three carbonyls), ωB97M-V is off by a mean of 0.25 eV (2.1%), which passes the limit of 3% that was set beforehand, as do its trends."], "members": [{"member": "e⁻ + GeH2Cl → GeH2⁺ (as loosely held pieces) + Cl + 2 e⁻", "note": "GeH2⁺ has 2 stretched or broken Ge–H bonds (2.19 Å) and 1 new H–H contact at a bonding distance (0.77 Å). Without the long bonds, its pieces are Ge (Hirshfeld charge +0.82) and H2 (Hirshfeld charge +0.18). So this value isn't comparable with an intact ion's.", "ωB97M-V": 11.72, "PBE0-D3(BJ)": 11.94, "r²SCAN-D4": 12.17, "B2GP-PLYP-D3(BJ)": 11.77, "CCSD(T)": 11.85}, {"member": "e⁻ + GeHCl2 → GeHCl⁺ + Cl + 2 e⁻", "ωB97M-V": 11.9, "PBE0-D3(BJ)": 11.97, "r²SCAN-D4": 12.05, "B2GP-PLYP-D3(BJ)": 11.88, "CCSD(T)": 11.95}, {"member": "e⁻ + GeCl3 → GeCl2⁺ + Cl + 2 e⁻", "ωB97M-V": 12.02, "PBE0-D3(BJ)": 12.06, "r²SCAN-D4": 12.12, "B2GP-PLYP-D3(BJ)": 11.99, "CCSD(T)": 12.04}], "agreement": {"margin": 0.05, "all methods": {"on_each_member's_sign": {"agree": 3, "disagree": 0}, "on_each_pair's_order": {"agree": 1, "disagree": 1, "too_close_to_tell": 1}}, "PBE0-D3(BJ) against ωB97M-V": {"on_each_member's_sign": {"agree": 3, "disagree": 0}, "on_each_pair's_order": {"agree": 2, "disagree": 0, "too_close_to_tell": 1}, "mean_difference": 0.11, "mean_absolute_difference_as_percent_of_the_mean_size": 0.9, "mean_absolute_difference_in_changes_between_members_as_percent_of_their_mean_size": 60.0}, "r²SCAN-D4 against ωB97M-V": {"on_each_member's_sign": {"agree": 3, "disagree": 0}, "on_each_pair's_order": {"agree": 1, "disagree": 1, "too_close_to_tell": 1}, "mean_difference": 0.233, "mean_absolute_difference_as_percent_of_the_mean_size": 2.0, "mean_absolute_difference_in_changes_between_members_as_percent_of_their_mean_size": 116.7}, "B2GP-PLYP-D3(BJ) against ωB97M-V": {"on_each_member's_sign": {"agree": 3, "disagree": 0}, "on_each_pair's_order": {"agree": 3, "disagree": 0}, "mean_difference": 0.0, "mean_absolute_difference_as_percent_of_the_mean_size": 0.3, "mean_absolute_difference_in_changes_between_members_as_percent_of_their_mean_size": 26.7}, "CCSD(T) against ωB97M-V": {"on_each_member's_sign": {"agree": 3, "disagree": 0}, "on_each_pair's_order": {"agree": 3, "disagree": 0}, "mean_difference": 0.0667, "mean_absolute_difference_as_percent_of_the_mean_size": 0.6, "mean_absolute_difference_in_changes_between_members_as_percent_of_their_mean_size": 36.7}}}, {"quantity": "the threshold at 0 K of dissociative attachment, with the electron on what remains, in eV", "methods_and_checks": ["A threshold is the least energy that an electron has to bring for the parts at rest, with no barrier or resonance calculated, and a negative one means that the step gives out energy. Single points in PySCF, in a triple-zeta basis with diffuse functions (quadruple zeta for CCSD(T)), on ωB97X-D3(BJ) structures, with a shared spin–orbit shift and, unless the value is vertical, zero-point energy. A member may never have been made. Each ion has the lowest form that any start reached. Other isomers weren't searched for, and may lie lower. Thresholds of attachment aren't checked against measurements."], "members": [{"member": "e⁻ + GeH2Cl → GeH2⁻ + Cl", "ωB97M-V": 1.97, "PBE0-D3(BJ)": 1.98, "r²SCAN-D4": 1.97, "B2GP-PLYP-D3(BJ)": 2.0, "CCSD(T)": 1.9}, {"member": "e⁻ + GeHCl2 → GeHCl⁻ + Cl", "ωB97M-V": 1.29, "PBE0-D3(BJ)": 1.35, "r²SCAN-D4": 1.38, "B2GP-PLYP-D3(BJ)": 1.32, "CCSD(T)": 1.24}, {"member": "e⁻ + GeCl3 → GeCl2⁻ + Cl", "ωB97M-V": 0.47, "PBE0-D3(BJ)": 0.55, "r²SCAN-D4": 0.6, "B2GP-PLYP-D3(BJ)": 0.49, "CCSD(T)": 0.45}], "agreement": {"margin": 0.05, "all methods": {"on_each_member's_sign": {"agree": 3, "disagree": 0}, "on_each_pair's_order": {"agree": 3, "disagree": 0}}, "PBE0-D3(BJ) against ωB97M-V": {"on_each_member's_sign": {"agree": 3, "disagree": 0}, "on_each_pair's_order": {"agree": 3, "disagree": 0}, "mean_difference": 0.05, "mean_absolute_difference_as_percent_of_the_mean_size": 4.0, "mean_absolute_difference_in_changes_between_members_as_percent_of_their_mean_size": 4.7}, "r²SCAN-D4 against ωB97M-V": {"on_each_member's_sign": {"agree": 3, "disagree": 0}, "on_each_pair's_order": {"agree": 3, "disagree": 0}, "mean_difference": 0.0733, "mean_absolute_difference_as_percent_of_the_mean_size": 5.9, "mean_absolute_difference_in_changes_between_members_as_percent_of_their_mean_size": 8.7}, "B2GP-PLYP-D3(BJ) against ωB97M-V": {"on_each_member's_sign": {"agree": 3, "disagree": 0}, "on_each_pair's_order": {"agree": 3, "disagree": 0}, "mean_difference": 0.0267, "mean_absolute_difference_as_percent_of_the_mean_size": 2.1, "mean_absolute_difference_in_changes_between_members_as_percent_of_their_mean_size": 0.7}, "CCSD(T) against ωB97M-V": {"on_each_member's_sign": {"agree": 3, "disagree": 0}, "on_each_pair's_order": {"agree": 3, "disagree": 0}, "mean_difference": -0.0467, "mean_absolute_difference_as_percent_of_the_mean_size": 3.8, "mean_absolute_difference_in_changes_between_members_as_percent_of_their_mean_size": 3.3}}}]}